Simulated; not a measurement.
{"fragment": "AlCl3F", "formula": "AlCl3F", "face": "γ-TiAl(110)", "about": "Part of a network of reactions for the thermal atomic layer deposition of TiAl on itself. The slab was cut from the crystal at rev-vdW-DF2's lattice (a = 2.808, c = 4.064 Å), and is 8.4 Å thick, with its lowest 57% of atoms held and Al outermost. Its indices are those of the usual four-atom cell, whose a is √2 times that one. In rev-vdW-DF2 it had the lowest surface energy, by only 1 to 3%, of 8 endings of 5 low-index faces that aren't polar, each in its smallest cell, at chemical potentials midway between those of the film's equilibria with its two neighbouring solids. In rev-vdW-DF2's tests of this slab with Cl, CO and an adatom, a finer k-mesh than the energies' moved an energy of adsorption by up to 0.02 eV (1.3%), a wider cell (where the site was the same) by 0.02 eV (1.4%), and more held layers by 0.09 eV (6.0%), where the percentages are of those energies' mean size. The film is taken to be this form of the crystal, though it may grow in another, or be amorphous. The clean slab has no moment in rev-vdW-DF2, but r²SCAN+rVV10 has a magnetic state that is 5 meV an atom lower, which isn't used.", "method": "Plane-wave PAW DFT. rev-vdW-DF2 made the structures and vibrations, from starts that learned potentials proposed, and r²SCAN+rVV10, optB88-vdW and RPBE are single points on those structures. optB88-vdW is close kin to rev-vdW-DF2, so their agreement shows little, and RPBE has no dispersion, so it binds large fragments too weakly. A star marks what is adsorbed. Each fragment is alone in its cell on a clean face, where a film that grows is crowded and rough. Energies are electronic, with no zero-point energy unless they say so. The slab is Al48Ti36, with its lowest 48 atoms held, in a cell of 1.37 nm² by 27.5 Å, with a dipole correction. Its k-mesh is 2×2 shifted for structures and 3×3 for energies, which are extrapolated from a Gaussian smearing of 0.2 eV. Each energy had a search for lower electronic states. rev-vdW-DF2's also tested for a magnet, and the other methods have spin only where it found one. Free molecules and solids were relaxed in rev-vdW-DF2 too, in cells and meshes of their own, and each method has one cutoff for them and the slab. Atoms count as bonded within 1.22 times the sum of their covalent radii plus 0.1 Å, and hollows of different stacking aren't told apart. Wavenumbers are with the slab held still, so by the reduced mass the stretch of a bond to one of its atoms is too low, by up to about half where that atom is much the lighter.", "search": "The learned potential PET-MAD relaxed 112 starts, which were made by docking it at random sites. It then tried 96 changes to the lowest. Another learned potential relaxed 144 more starts. DFT relaxed 4 of the proposed structures.", "known_errors": ["Against 9 binding energies of H, O and small molecules on Ru, Rh and Ir, derived from measurements, the mean absolute error was 0.33 eV (29% of the mean size) in rev-vdW-DF2, 0.49 (43%) in r²SCAN+rVV10, 0.33 (29%) in optB88-vdW and 0.29 (25%) in RPBE. In rev-vdW-DF2, all of them were too strong. RPBE's error is mostly that of NH₃ and two alkanes, which it binds too weakly or not at all. In rev-vdW-DF2, 7 differences between them of over 0.2 eV (0.61 on average) were 25% off, and 100% had the right sign. So rev-vdW-DF2 missed our pass mark (0.2 eV and 25%, with differences under 50% off and 85% right in sign). Trends between faces are barely tested. No measured case had a halogen, a precursor or a large ligand, or was on Mo or a compound.", "In all 26 whole reactions that were checked against tabulated enthalpies (of metal halides, carbonyls and RuO₄), all four methods put the way from the gaseous precursor to the film too far uphill, by a mean 1.6 to 1.9 eV a molecule (47% to 57% of the mean size). Their spread doesn't show this error, and how it's shared among the steps is unknown.", "A random 75 early fragments were searched again, about three times as hard and from another seed. In rev-vdW-DF2 that found a state over 0.1 eV lower (3% of a mean formation energy) in 6 of them, by at most 0.8 eV. The larger ones among them had had about 50 to 65 starts on PET-MAD, where later ones have 112."], "first_starts_that_became_something_else_on_PET-MAD": {"AlCl2F* + Cl*": 31, "AlCl3* + F*": 3}, "formation_energy_eV": {"reaction": "Al(solid) + 3 HCl(g) + HF(g) → AlCl3F* + 2 H2(g)", "rev-vdW-DF2": -6.51, "r²SCAN+rVV10": -6.86, "optB88-vdW": -6.89, "RPBE": -5.27, "range": "1.62 eV, 25% of their mean size (0.38 eV without RPBE)", "signs": "agree"}, "in_rev-vdW-DF2": {"bonded": "Al to 4 Al and 1 Ti; Cl to 1 Al (×3); F to 1 Al", "bonds_to_the_slab_Å": {"Al1–Ti(s)": [2.81], "Al1–Al(s)": [2.84, 2.87, 2.88, 2.95], "Cl2–Al(s)": [2.41], "Cl3–Al(s)": [2.44], "Cl4–Al(s)": [2.3], "F5–Al(s)": [1.85]}, "own_bonds_Å": {"Al1–Cl2": 2.35, "Al1–Cl3": 2.33, "Al1–Cl4": 2.52, "Al1–F5": 1.9}, "bader_charge_e": -2.02, "bader_charges_e": {"Al1": 1.5, "Cl2": -0.85, "Cl3": -0.85, "Cl4": -0.85, "F5": -0.96}, "work_function_eV": {"clean": 4.29, "with_it": 4.83}, "d_band_centre_of_the_bonded_atoms_when_clean_eV": 1.13, "largest_move_of_a_slab_atom_Å": 0.16, "poses_and_their_eV_above_it_on_the_structures_mesh": [["Al to 4 Al and 1 Ti; Cl to 1 Al (×3); F to 1 Al", 0.0], ["Cl to 1 Al; F to 1 Al", 0.12]], "structure_Å": "Al1 0.00 0.00 1.58; Cl2 -1.58 1.47 2.51; Cl3 1.49 -1.53 2.51; Cl4 1.69 1.66 2.42; F5 -1.36 -1.29 1.86; Ti(s) 0.06 0.07 -1.23; Al(s) 2.11 1.49 0.16; Al(s) -1.99 1.51 0.14; Al(s) -2.00 -1.40 0.13; Al(s) 2.07 -1.39 0.15"}, "run_times": ["a search for a fragment's poses with the learned potential PET-MAD (89 atoms): 551 s on 16 vCPUs (AMD EPYC).", "relaxations with a learned potential, and not DFT (89 atoms): 23 s on one shared H100.", "rev-vdW-DF2 relaxation of a slab, 5 runs (84 to 89 atoms): 24 to 436 s each on 16 vCPUs (AMD EPYC, Intel Xeon).", "rev-vdW-DF2 single point on a slab, with a search for lower electronic states, 3 runs (84 to 89 atoms): 22 to 315 s each on 16 vCPUs (AMD EPYC).", "r²SCAN+rVV10 single point on a slab, with a search for lower electronic states, 2 runs (84 to 89 atoms): 122 to 465 s each on 16 vCPUs (AMD EPYC, Intel Xeon).", "optB88-vdW single point on a slab, with a search for lower electronic states, 2 runs (84 to 89 atoms): 37 to 46 s each on 16 vCPUs (AMD EPYC).", "RPBE single point on a slab, with a search for lower electronic states, 2 runs (84 to 89 atoms): 27 to 99 s each on 16 vCPUs (AMD EPYC, Intel Xeon).", "rev-vdW-DF2 force constants of an adsorbate by finite differences in the DFT code (89 atoms): 2,269 s on 16 vCPUs (Intel Xeon)."]}